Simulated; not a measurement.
{"formula": "Mn2WAl", "space_group": "P4/mmm", "property": "Bader charges", "method": {"name": "r²SCAN, with Bader's analysis of the density", "program": "our DFT code", "known_error": "In our tests on over 100 crystals, our DFT code's and VASP's mean charges of an element differed by 0.01 e in the median, and by about 0.3 e at most, in perchlorates, where our DFT code's match a calculation with all the electrons."}, "notes": ["A Bader charge is not an oxidation state: in a salt it's usually smaller, and in an alloy it also counts how the atoms share the space.", "Our own script averages the atoms' charges, and gives any maximum of the density on a bond between two like atoms of a non-metal or metalloid to those atoms.", "Electrons between the atoms, as in an electride, count as an atom's unless the density has a maximum there.", "The values leave out spin–orbit coupling.", "The remaining notes are on the crystal's structure and ground state.", "r²SCAN can give a metal moments that are too large, or that the real one lacks, and can choose the wrong order."], "caution": "The crystal's structure or ground state is in some doubt; see the notes after the results.", "structure": {"cell": {"a": 4.201, "c": 3.079}, "sites": [["Mn", "2e", 0, 0.5, 0.5], ["W", "1a", 0, 0, 0], ["Al", "1c", 0.5, 0.5, 0]], "relaxed_in": "r²SCAN", "starting_structure": "a calculated one from the Open Quantum Materials Database"}, "values": {"mean_charges_e": {"Mn": -0.29, "W": -0.46, "Al": 1.03}, "mean_basin_volumes_Å3": {"Mn": 13.4, "W": 18.2, "Al": 9.3}}, "ground_state": {"method": "r²SCAN", "program": "our DFT code", "energy_above_hull_meV_per_atom": 113, "magnetic_order": "antiferromagnetic"}, "notes_on_the_results": {"notes": ["The remaining notes are on the crystal's structure and ground state.", "Another structure of this formula, one from the Materials Project in space group Fm-3m, lies 19 meV per atom below the crystal."]}, "run_times": {"this_property": ["Our DFT code, r²SCAN single point with Bader charges (8 atoms, 810 k-points, spin-polarised): 1.7 min on 4 vCPUs (Intel Xeon)."]}}